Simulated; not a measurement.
{"formula": "PbTcO3", "space_group": "Fd-3m", "property": "magnetic ground state among collinear orders", "method": {"name": "r²SCAN", "program": "dft", "known_error": "On oxides and halides that come out as metals without a U in our tests, it told rightly whether a magnet has a net moment or is an antiferromagnet in 25 of 44, and gave moments to 32 of 38 that have no magnetic order. Its competing phases and elements may have used one too. Put on one zero, their energies agreed within 0.13 meV per atom in nine of ten, but about one magnetic run in fifty ended in another state."}, "notes": ["The moments are spins alone, and a site's is that within a sphere whose radius is about 0.4 of its atom's shortest bond. That holds only a third to three quarters of a 4d or 5d ion's spin.", "The values with spin–orbit coupling rest on a further run, with no atom moved and the spins started along c. All the others leave it out.", "The polarisation is averaged over about 0.1 eV.", "A real form can lie above another if it is made at high pressure or temperature. DFT can also misrank two forms, as r²SCAN puts rutile above anatase, and hcp Co above bcc.", "Without a U, r²SCAN can turn an insulating oxide or halide with moments into a metal.", "r²SCAN can give a metal moments that are too large, or that the real one lacks, and can choose the wrong order."], "caution": "Some of these results are doubtful; see the notes after them.", "values": {"magnetic_order": "ferromagnetic", "kind_of_order_is_decided_in_this_method": true, "net_moment_μB_per_formula_unit": 2.51, "magnetisation_T": 0.42, "site_moments_μB": {"Tc": 1.46, "O": 0.08}, "spin_polarisation_at_fermi_level_percent": 96, "with_spin_orbit": {"sizes_of_spin_moments_μB": {"Tc": 1.44}, "net_spin_moment_μB_per_formula_unit": 2.5}, "without_it_on_the_same_k_points": {"sizes_of_spin_moments_μB": {"Tc": 1.47}, "net_spin_moment_μB_per_formula_unit": 2.57}, "list_of_orders": [{"order": "parallel spins", "energy_meV_per_magnetic_atom": 0}, {"order": "spins opposed in 1/3 of the Tc–Tc pairs at 3.67 Å and 2/3 at 6.35 Å", "energy_meV_per_magnetic_atom": 7.4}, {"order": "spins opposed in 2/3 of the Tc–Tc pairs at 3.67 Å and 2/3 at 6.35 Å", "energy_meV_per_magnetic_atom": 29}, {"order": "spins opposed in 2/3 of the Tc–Tc pairs at 3.67 Å and 1/3 at 6.35 Å", "energy_meV_per_magnetic_atom": 30}]}, "structure": {"origin_choice": 2, "cell": {"a": 10.37}, "sites": [["Pb", "16c", 0, 0, 0], ["Tc", "16d", 0.5, 0.5, 0.5], ["O", "48f", 0.4291, 0.125, 0.125]], "relaxed_in": "r²SCAN", "starting_structure": "a calculated one from the Materials Project"}, "ground_state": {"method": "r²SCAN", "program": "dft", "energy_above_hull_meV_per_atom": 35}, "notes_on_the_results": {"notes": ["By their coarse meshes of k-points, the list's energies can be several meV off.", "Another structure of this formula, one from our own calculations in space group Imma, lies 23 meV per atom below the crystal.", "This is the lowest state found from five collinear starts. The list's distances and energies, per Tc, are from rougher runs with fewer k-points, on the structure relaxed from parallel spins. With the two compared states relaxed and with the full k-points, the best other state lies 12.9 meV per Tc higher. The list leaves out the state without moments, which lies at +492."]}}